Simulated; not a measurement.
{"formula": "SrCu3Sn4O12", "space_group": "Im-3", "property": "surface energy and band edges", "of": {"face": "(1 1 0)", "terminations": ["2 O, with O at 0.19 Å beneath it as cut", "2 O, with O at 0.94 Å beneath it as cut"]}, "method": {"name": "r²SCAN on a slab, with HSE06 for the band edges that are marked so", "program": "dft", "known_error": "Magnets with a gap are untested, and on ten faces of other crystals ionisation energies were on average 0.8 eV too low in r²SCAN and 0.4 eV off in HSE06, and up to 1.7 and 1.1 too low."}, "notes": ["The slab was started in the crystal's magnetic order, and no other was tried at the face.", "The band edges are the crystal's own, and leave out the face's states in the gap, which either side may hold.", "The moments are sizes, for each element's outermost atoms, however deep those lie. Each is within a sphere whose radius is about 0.4 of its atom's shortest bond, so a change in that bond at the face changes the value by that alone.", "The cut breaks 9.6 Sn–O (2.07 Å), 7.2 Sr–O (2.73 Å) and 2.4 Cu–O (1.98 Å) bonds per nm², for the two new faces together.", "The slab's two sides differ, so its energy and stress are their means, and any pair of numbers is in the order of the terminations.", "The slab's atoms weren't shaken in DFT, so any distortion that orders the orbitals at the face may have been missed. In our tests with a U on six faces whose ions have a choice of orbitals, shaking lowered two surface energies, by 12 and 23%.", "The slab is bare and stoichiometric. A learned potential (PET-OMat) chose its cut and starting positions, from which r²SCAN relaxed it, with its middle held. A reconstruction may have been missed.", "The values leave out spin–orbit coupling.", "The remaining notes are on the crystal's structure and ground state.", "r²SCAN can choose the wrong magnetic order, or give one to a crystal that really has none."], "caution": "The crystal's structure or ground state is in some doubt; see the notes after the results.", "structure": {"cell": {"a": 7.695}, "sites": [["Sr", "2a", 0, 0, 0], ["Cu", "6b", 0, 0.5, 0.5], ["Sn", "8c", 0.25, 0.25, 0.25], ["O", "24g", 0, 0.1726, 0.3097]], "relaxed_in": "r²SCAN", "starting_structure": "a calculated one from the Materials Project", "slab": {"atoms": 60, "thickness_A": 16.3, "surface_cell": {"a": 6.66, "b": 6.66, "gamma": 109.5}}}, "values": {"mean_surface_energy_J_per_m2": 1.51, "ionisation_energy_eV": [6.18, 6.71], "electron_affinity_eV": [4.5, 5.03], "ionisation_energy_hse06_eV": [7.4, 7.88], "electron_affinity_hse06_eV": [4.32, 4.8], "filled_surface_states_above_valence_top_eV": 0.5, "empty_surface_states_below_conduction_bottom_eV": 0.62, "mean_tensile_surface_stress_averaged_over_directions_N_per_m": 1.8, "outer_atoms_move_out_from_slab_middle_A": [{"O": -0.01}, {"O": -0.18}], "moment_within_spheres_of_topmost_atoms_μB": [{"Cu": 0.65}, {"Cu": 0.64}], "their_moment_within_spheres_in_the_crystal_μB": [{"Cu": 0.68}, {"Cu": 0.68}]}, "ground_state": {"method": "r²SCAN", "program": "dft", "energy_above_hull_meV_per_atom": 23, "magnetic_order": "ferromagnetic"}, "notes_on_the_results": {"notes": ["The remaining notes are on the crystal's structure and ground state.", "Without a U, the gap in r²SCAN of a compound with moments on an open d shell can be several times too narrow."]}, "run_times": {"this_property": ["The learned potential PET-OMat, first guess at the structure, which DFT may not use (20 atoms): 8 s on 4 vCPUs (AMD EPYC).", "The learned potential PET-OMat, screening and relaxations of candidate slabs, 4 runs: from 1.8 min (at most 96 atoms, 1 face) to 7.5 min (at most 200 atoms, 6 faces) on 16 vCPUs (AMD EPYC), summing to 14 min.", "r²SCAN single point, 17 runs (spin-polarised): from 20 s (40 atoms, 9 k-points, cell with vacuum) to 13 min (100 atoms, 64 k-points, cell with vacuum) on 16 vCPUs, summing to 65 min.", "r²SCAN single point, 5 runs (20 atoms, spin-polarised): from 41 s (64 k-points) to 2.1 min (175 k-points) on 4 vCPUs (Intel Xeon), summing to 5.9 min.", "r²SCAN single point, 3 runs (120 atoms, 45 k-points, spin-polarised, cell with vacuum): 22 to 27 min each on 32 vCPUs (Intel Xeon), summing to 74 min.", "r²SCAN relaxation in a fixed cell, 6 runs (spin-polarised, cell with vacuum): from 56 s (60 atoms, 16 k-points, 5 steps) to 21 min (80 atoms, 24 k-points, 6 steps) on 16 vCPUs, summing to 32 min.", "r²SCAN relaxation in a fixed cell (120 atoms, 24 k-points, spin-polarised, cell with vacuum, 20 steps): 59 min on 32 vCPUs (Intel Xeon).", "r²SCAN single point with band energies, 2 runs (spin-polarised, cell with vacuum): 89 s (60 atoms, 25 k-points, bands at 13 k-points) and 12 min (100 atoms, 16 k-points, bands at 16 k-points) on 16 vCPUs.", "r²SCAN single point with band energies (20 atoms, 32 k-points, bands at 1 k-point, spin-polarised): 20 s on 4 vCPUs (Intel Xeon).", "r²SCAN single point with band energies (120 atoms, 45 k-points, bands at 17 k-points, spin-polarised, cell with vacuum): 30 min on 32 vCPUs (Intel Xeon).", "HSE06 single point, 3 runs (spin-polarised): from 32 s (20 atoms, 32 k-points) to 14 min (60 atoms, 9 k-points, cell with vacuum) on 16 vCPUs, summing to 17 min.", "HSE06 single point (80 atoms, 8 k-points, spin-polarised, cell with vacuum): 16 min on 32 vCPUs (Intel Xeon).", "Together these used 134 vCPU-hours.", "These runs were for 5 cuts of its faces together."]}}